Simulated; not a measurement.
{"formula": "Sr2Fe(CO3)F5", "space_group": "P2_1/c", "property": "effective masses", "method": {"name": "r²SCAN+U without spin–orbit coupling or phonons, as the bare bands' conductivity masses, averaged over each edge's carriers at 300 K", "program": "The DFT code and BoltzTraP2 26.3.1"}, "notes": ["A carrier's mass is the harmonic mean over directions.", "The distance to the next band is the least at one k-point, among the states within 0.1 eV of the edge.", "The moments are held in their order, which a real crystal may have lost at 300 K. Another order, even of nearly the same energy, can halve or double a heavy mass.", "Values are capped at 50 mₑ. A heavier mass is only rough, and the interpolation's noise can make it far too light.", "These masses can depend strongly on the U, and with the same U two codes differed by a quarter in one of our tests. Real carriers in such a crystal may hop as small polarons, which are left out.", "Coordinates of k are in the reciprocal axes of the conventional cell.", "The remaining notes are on the crystal's structure and ground state.", "In our tests on five chlorides and bromides, the gap in r²SCAN with a U was up to 1.5 eV too narrow. We have tested no fluoride, whose gap may be several eV too narrow.", "r²SCAN+U can choose the wrong magnetic order, or give one to a crystal that really has none."], "caution": "Some of these results are doubtful; see the notes after them.", "structure": {"cell": {"a": 5.539, "b": 8.799, "c": 13.728, "beta": 105.53}, "sites": [["Sr", "4e", 0.1913, 0.1095, 0.4028], ["Sr", "4e", 0.1923, 0.6386, 0.4147], ["Fe", "4e", 0.3143, 0.629, 0.6735], ["C", "4e", 0.3129, 0.1247, 0.6351], ["O", "4e", 0.083, 0.1213, 0.5817], ["O", "4e", 0.3555, 0.1303, 0.7323], ["O", "4e", 0.4906, 0.1225, 0.5918], ["F", "4e", 0.0245, 0.1294, 0.9313], ["F", "4e", 0.1738, 0.7122, 0.2369], ["F", "4e", 0.1743, 0.0386, 0.2284], ["F", "4e", 0.3924, 0.7174, 0.0831], ["F", "4e", 0.4152, 0.0132, 0.0837]], "relaxed_in": "r²SCAN+U (U = 2.5 eV on Fe)", "starting_structure": "a calculated one from the Materials Project"}, "values": {"electron_mass_mₑ": "over 50", "electron_masses_by_direction_mₑ": {"at 6° from the normal to the bc plane": "over 50", "at 6° from c": "over 50", "along b": "over 50"}, "electron_density_of_states_mass_mₑ": 40, "effective_density_of_conduction_states_at_300_K_per_cm3": 6.4e+21, "conduction_bottom_at": "Γ", "distance_to_the_next_conduction_band_of_its_spin_eV": 0.0, "hole_mass_mₑ": 9.6, "hole_masses_by_direction_mₑ": {"at 2° from a": 4.0, "at 2° from the normal to the ab plane": 16, "along b": "over 50"}, "hole_density_of_states_mass_mₑ": 8.8, "effective_density_of_valence_states_at_300_K_per_cm3": 6.5e+20, "valence_top_at": "zone-boundary point k = (0, 0.5, 0)", "distance_to_the_next_valence_band_of_its_spin_eV": 0.0}, "ground_state": {"method": "r²SCAN+U", "program": "dft", "energy_above_hull_meV_per_atom": 0, "magnetic_order": "antiferromagnetic"}, "notes_on_the_results": {"notes": ["The conduction band comes within 0.02 eV of its bottom at the zone-boundary point k = (0, 0.5, 0) too.", "Electrons, whose edge lies at Γ: 550 mₑ at 6° from the normal to the bc plane, 1700 at 6° from c and over 6600 along b, with a harmonic mean of 1200. Their band comes within 0.02 eV of that edge at the zone-boundary point k = (0, 0.5, 0), where the gap counts as direct. Their density-of-states mass, with all bands and valleys, is 40.3 mₑ. Two bands of one spin meet at the edge, to within 5 meV.", "Holes, whose edge lies at the zone-boundary point k = (0, 0.5, 0): 4.01 mₑ at 2° from a, 16.2 at 2° from the normal to the ab plane and 3200 along b, with a harmonic mean of 9.63. Their density-of-states mass, with all bands and valleys, is 8.79 mₑ. At the edge's own wavevector, the next band of its spin lies 0.05 eV lower. Among the states within 0.1 eV of the edge, that vertical distance falls to zero.", "A check of the slopes at some points suggests that the interpolation makes the electrons about 8% too heavy."], "on_the_method": {"known_error": "We have no test on magnets or on bands as narrow as its electrons' and holes', whose masses depend strongly on the functional and the U, and whose real carriers often hop as small polarons."}}, "run_times": {"this_property": ["r²SCAN+U single point with band energies, 7 runs (48 atoms, 72 k-points, spin-polarised): from 76 s (bands at 1 k-point) to 7.2 min (bands at 160 k-points) on 16 vCPUs (AMD EPYC), summing to 34 min.", "BoltzTraP2, band interpolation and Boltzmann transport (48 atoms, 20 bands, 124 irreducible k-points): 5 s on 4 vCPUs (AMD EPYC).", "Together these used 9.0 vCPU-hours."]}}